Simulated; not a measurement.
{"formula": "LaYSn6", "space_group": "P4/mmm", "property": "optical response and colour of a metal", "method": {"name": "r²SCAN", "program": "dft", "known_error": "In our tests on 21 metals, its reflectance near 633 nm missed the measured one by 4 percentage points in the median, but by 19 to 28 in copper, TiN and AuAl₂, and in an earlier test by 38 in VN."}, "notes": ["The spectrum is that of independent particles, without local fields or spin–orbit coupling. The free electrons' damping isn't calculated, but taken as 0.1 eV. The transitions between bands are smeared by 0.1 eV, and their lifetimes, which would smooth peaks and dips, are left out.", "A reflectance is a flat surface's at normal incidence, and the colour is that of its mirror reflection in daylight. They and ε are means over polarisations. The film is free-standing and has that mean ε, and the sunlight is AM1.5G. The sphere is far smaller than the wavelength, and a value for a range is a mean over photon energy.", "r²SCAN misplaces the f levels of La, so the transitions from or to them are unreliable.", "The lowest plasmon is taken as the first energy at which ε₁ rises through zero with an ε₂ under 2, or under 5 if that zero is sharp. The strongest peak of energy loss can lie far higher. Over 8 eV ε₁ often grazes zero, so the plasmon can be many eV wide, and another zero could have counted. Its energy hasn't been tested against measurement.", "The remaining notes are on the crystal's structure and ground state.", "r²SCAN puts grey tin, the reference for Sn, about 0.1 eV per atom too far below white tin, the metal (against the real difference in Mehl et al., arXiv:2010.07168). So a metal's formation energy can be about 0.1 eV too high for each Sn atom, as our fit to measured intermetallics also finds, with a wide scatter. That changes its energy above the hull only where elemental Sn is a competing phase."], "structure": {"cell": {"a": 4.766, "c": 9.43}, "sites": [["La", "1a", 0, 0, 0], ["Y", "1b", 0, 0, 0.5], ["Sn", "1c", 0.5, 0.5, 0], ["Sn", "1d", 0.5, 0.5, 0.5], ["Sn", "4i", 0, 0.5, 0.2568]], "relaxed_in": "r²SCAN", "starting_structure": "a calculated one from the Alexandria database"}, "values": {"unscreened_plasma_energy_of_free_electrons_eV": 6.88, "polarisation_of_plasmon_and_onset": "none, as they are those of the mean ε", "lowest_plasmon_eV": 13.57, "interband_onset_eV": null, "reflectance_percent": {"450 nm": 69, "550 nm": 72, "633 nm": 72, "650 nm": 72}, "permittivity_at_633_nm": {"ε1": -17, "ε2": 24}, "interband_ε2": {"0.5 eV": 90, "0.75 eV": 43, "1 eV": 46, "1.25 eV": 39, "1.5 eV": 30, "2 eV": 23, "3 eV": 12, "5 eV": 7.4}, "plasmonic_quality_−ε1/ε2_at_633_nm": 0.71, "colour_CIELAB": {"L*": 88, "a*": -1, "b*": 2, "C*": 2}, "sunlight_absorbed_by_an_opaque_piece_percent": 24, "daylight_through_a_10_nm_film_percent": 18, "width_of_hyperbolic_range_eV": 0.0, "absorption_of_a_small_sphere_in_water_um2_per_um3": {"400 to 700 nm": 12, "700 to 1350 nm": 2.8}, "mean_interband_ε2_from_800_to_2500_nm": 45}, "ground_state": {"method": "r²SCAN", "program": "dft", "energy_above_hull_meV_per_atom": 38, "magnetic_order": "none"}, "notes_on_the_results": {"notes": ["With the transitions between bands, the lowest plasmon lies at 13.57 eV, where the mean ε₁ rises through zero and ε₂, with the free electrons' part, is 0.20.", "The mean ε₂ of the transitions between bands is already over 1 at 0.3 eV, the lowest energy that is looked at, so no onset is given. A clear window, in which it stays under 1 just above the plasmon, is looked for only where the plasmon lies under 5 eV.", "The absorption of a small sphere of it in water has no strong, clear peak between 0.5 and 5 eV, but rises to 70 μm² per μm³ by 5 eV. The sphere's plasmon needs ε₁ near −3.5 and a small ε₂."]}, "run_times": {"this_property": ["r²SCAN single point with independent-particle optics (8 atoms, 294 k-points, 147-point k-mesh for the optics, 131 bands, k·p interpolation between the k-points): 73 s on 4 vCPUs (AMD EPYC)."]}}